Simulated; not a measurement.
{"formula": "Tl2Pb2NpO6", "space_group": "C2/m", "property": "orbital make-up of the electronic states", "method": {"name": "r²SCAN+U (U = 1 eV on Np), with Löwdin's projections of the states", "program": "dft", "known_error": "We haven't tested it with a U on an f shell, and without a U another choice of orbitals often changes a share by 10 to 60% of itself, and typically moves a centre by 0.1 eV, or by 0.3 for an early metal's d and 0.7 for a metal's p."}, "notes": ["The DFT code projects the states on free atoms' orbitals, made orthogonal by Löwdin's method, and our own script averages over energy, so counts and shares are approximate.", "A shell's centre is the mean energy of the middle 80% of its filled states, over all its element's atoms, and its marks are the means around their 10% and 90% points. Its count includes its share of the bonds, so a formally empty shell has one too.", "What a shell has below the lowest energy that is counted, as in the 2s bands of N, O and F, is left out, so its count can be short.", "Energies are from the valence-band top, and states are counted down to −12 eV, or −17 for Tl 6s and Pb 6s. A shell may have gaps between its marks, so its centre is a mean and needn't be a level. Weight in a distant band can pull a mark far out, and the centre too.", "The U lowers the filled states of the shell that it acts on and raises the empty ones, so these figures depend on its size.", "In reality the 5f states of Np are much changed by spin–orbit coupling and by correlation, which are left out, so their figures are only a rough guide.", "The shares of the highest filled and the lowest empty state are means over any states that are degenerate with them. Those within 0.3 eV can differ, since a flatter band nearby can outweigh that state.", "The rest of the states lies in shells that aren't named, such as most elements' outer s, or in no orbital, as between the atoms. Most metals' empty p shells aren't projected on, so their neighbours' counts and shares take in part of that weight.", "The d shell of Np is wide enough to take in part of the neighbours' states, so its weight in the filled states can be too high.", "These states are calculated without spin–orbit coupling, which would split Pb 6p and Tl 6p.", "The remaining notes are on the crystal's structure and ground state.", "The ground state's moments on neptunium are the spins alone, without the orbital moments that spin–orbit coupling brings. The real moments on neptunium, and their order, may be quite different, or they may vanish.", "With spin–orbit coupling a gap in r²SCAN+U is usually too narrow, so it needn't be nearer the real one than the gap without.", "r²SCAN+U can choose the wrong magnetic order, or give one to a crystal that really has none."], "caution": "The crystal's structure or ground state is in some doubt; see the notes after the results.", "values": {"filled_shells": {"Tl 6s": {"electrons_per_atom": 1.8, "centre_eV": -3.45, "lower_mark_eV": -5.4, "upper_mark_eV": -0.7}, "Tl 6p": {"electrons_per_atom": 0.6, "centre_eV": -2.82, "lower_mark_eV": -5.8, "upper_mark_eV": -1.1}, "Pb 6s": {"electrons_per_atom": 1.8, "centre_eV": -5.7, "lower_mark_eV": -7.5, "upper_mark_eV": -0.7}, "Pb 6p": {"electrons_per_atom": 1.0, "centre_eV": -2.88, "lower_mark_eV": -4.9, "upper_mark_eV": -1.1}, "Np 6d": {"electrons_per_atom": 1.7, "centre_eV": -3.68, "lower_mark_eV": -6.5, "upper_mark_eV": -1.4}, "Np 5f": {"electrons_per_atom": 3.6, "centre_eV": -1.4, "lower_mark_eV": -3.1, "upper_mark_eV": -0.4}, "O 2p": {"electrons_per_atom": 4.7, "centre_eV": -2.18, "lower_mark_eV": -4.4, "upper_mark_eV": -0.8}}, "shares_within_0.3_eV_of_the_valence_band_top_percent": {"O 2p": 55, "Tl 6s": 15, "Pb 6s": 12, "Np 5f": 11, "Pb 6p": 2, "Tl 6p": 1, "Np 6d": 1, "the rest": 3}, "shares_within_0.3_eV_of_the_conduction_band_bottom_percent": {"Np 5f": 64, "Pb 6p": 13, "Tl 6p": 10, "O 2p": 8, "the rest": 5}, "shares_of_the_highest_filled_state_percent": {"O 2p": 56, "Tl 6s": 24, "Np 5f": 7, "Pb 6s": 6, "Pb 6p": 2, "Tl 6p": 1, "the rest": 3}, "shares_of_the_lowest_empty_state_percent": {"Np 5f": 42, "Pb 6p": 32, "Tl 6p": 14, "O 2p": 3, "the rest": 10}, "other_spins_edge_below_the_valence_band_top_eV": 0.03, "other_spins_edge_above_the_conduction_band_bottom_eV": 0.26, "top_and_bottom_have_opposite_spins": false}, "structure": {"cell": {"a": 6.699, "b": 10.413, "c": 6.594, "beta": 104.4}, "sites": [["Tl", "4g", 0, 0.178, 0], ["Pb", "4h", 0, 0.3308, 0.5], ["Np", "2c", 0, 0, 0.5], ["O", "4i", 0.159, 0, 0.2814], ["O", "8j", 0.1864, 0.1525, 0.6596]], "relaxed_in": "r²SCAN+U (U = 1 eV on Np)", "starting_structure": "a calculated one from the Alexandria database"}, "ground_state": {"method": "r²SCAN+U", "program": "dft", "energy_above_hull_meV_per_atom": 71, "magnetic_order": "ferromagnetic", "kind_of_order_is_decided_in_this_method": false}, "notes_on_the_results": {"notes": ["The remaining notes are on the crystal's structure and ground state.", "The magnetic order is undecided, since the lowest states are too close to rank with confidence.", "The gap depends on the order: in r²SCAN+U and on the same k-points, another state, with opposed spins and no net moment, has a gap that is 0.13 eV wider.", "The electrons with a U may settle in several states, and this is the lowest that a search found in this cell."]}, "run_times": {"this_property": ["r²SCAN+U single point with density of states (11 atoms, 100 k-points, 900-point k-mesh for the density of states, spin-polarised): 82 s on 16 vCPUs (Intel Xeon)."]}}